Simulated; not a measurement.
{"material": "amorphous SiO₂/largely crystalline HfO₂ with an oxide layer of 75% Mg and 25% B", "family": "dipole layers between amorphous silica and largely crystalline hafnia", "design": {"dopant": "Mg", "codopant": "B", "share": 25}, "added_cations_1e14_per_cm2": {"B": 1.81, "Mg": 5.44}, "method": "Learned potentials made this structure. NEP89 quenched the two films, and PET-MAD relaxed them, and then, with every mass set to 25 u, melted the middle of the stack at 5000 K, held it at 3200 K for 4.5 ps, cooled it to 1400 K in 9 ps and then to 100 K, and relaxed it. r²SCAN at 500 eV (PAW, Γ point, dipole correction) then relaxed it for up to 12 steps, towards 0.12 eV/Å. Atoms tagged 0 stayed where the potentials put them, and those tagged 2 moved as one body. The undoped stacks' and crystalline oxides' values were calculated beforehand in the DFT code, with the same PAW files. A threshold shift is the vacuum step of a blank, which is the same stack with a layer of HfO₂, less this stack's.", "check_against_measurements": "This method missed its check: for six elements, differences between mean shifts were 0.32 V off, where 0.25 was allowed and predicting no change gives 0.44. That supports a large change's direction, and not its size. The other quantities are unchecked.", "limits": "There is no silicon channel, gate metal or fixed charge, and the layer was put at the interface by hand. The potentials have no explicit long-range electrostatics. PET-MAD's energies favour large dipoles more than r²SCAN's do, so it probably exaggerates differences between layers. The slab's free faces can set its gap. The melt's height is fixed by an assumed volume for each oxide, which the added thickness mostly repeats.", "note": "This is one small glass. Its step scatters from glass to glass by 0.6 to 1.2 V, depending on the layer, so only the mean of many is a prediction. A state's shares are as the DFT code divides it among the atoms, and another division would give other shares.", "zero_of_the_shifts": "The blank only adds HfO₂ to HfO₂, which should shift nothing, yet its vacuum step lies 0.26 ± 0.05 V from that of the stack with no layer, for an unknown cause. So the zero of these shifts is unsure by about that much, and those from the blank were mostly more negative than the measured ones. This layer's mean shift is negative from the blank and positive from the stack with no layer, so the calculation doesn't show which way it moves a threshold.", "threshold_shift_of_all_cells_V": {"mean": -0.248, "standard_error": 0.075, "cells": 127, "mean_from_the_stack_with_no_layer": 0.017}, "r2SCAN": {"vacuum_step_hafnia_less_silica_eV": -0.857, "slab_gap_eV": 4.215, "highest_filled_state_shares": {"O": 0.95, "Si": 0.0, "Hf": 0.05, "Mg": 0.0, "B": 0.0}, "lowest_empty_state_shares": {"O": 0.5, "Si": 0.02, "Hf": 0.44, "Mg": 0.04, "B": 0.01}, "threshold_shift_V": -0.093, "largest_force_left_eV_per_angstrom": 0.086, "dopants": {"B": {"effective_coordination_number": 2.99, "oxygen_bond_angstrom": 1.369, "share_of_its_oxygens_on_Si": 0.17, "share_of_its_oxygens_on_Hf": 0.67}, "Mg": {"effective_coordination_number": 4.37, "oxygen_bond_angstrom": 2.032, "share_of_its_oxygens_on_Si": 0.43, "share_of_its_oxygens_on_Hf": 0.62}}, "Si_O_Si_bridges": 43, "oxygens_on_one_Si": 10, "O_O_bonds": 0}, "structure_from_the_learned_potentials": {"cell_angstrom": [10.5, 10.5, 28.0], "elements": "O O O O Si O O Si O O O Si O O Si O O Si O O O O O O O O O O Si O Si O Si O O Si O Si O O O O Si O Si O O Si O O Si Si Si O O Si O O O O O Si Si O Si Si O Si Si Si O O O O O O O O O O Hf Hf Hf Hf Hf O Hf O O Hf Hf O O O O O O O O Hf O O O Hf Hf O Hf O O Hf Hf O Hf O O Hf O O O O O O Hf O O Hf Hf Hf O O Hf Hf Hf O Hf O O O O O O O O O O Mg O O O O Mg Mg O O B Mg O B Mg O Mg", "tags": "01000010101100001000110010110110011101110110101010101000111111100011011021212121222121112212122222112212122111122221211112211211211122221111122111111111111111111", "positions_angstrom": [[1.927, 1.31, 7.627], [9.338, 10.356, 11.687], [3.949, 4.829, 5.856], [0.362, 1.265, 5.506], [1.901, 1.433, 5.994], [4.692, 8.739, 5.372], [9.542, 4.747, 13.812], [2.369, 4.428, 5.986], [1.781, 1.836, 12.052], [0.579, 6.617, 7.429], [4.728, 6.529, 14.287], [6.859, 6.024, 10.97], [9.398, 4.539, 7.207], [5.057, 4.369, 8.056], [8.849, 8.543, 6.051], [2.846, 0.21, 5.479], [1.052, 9.397, 12.17], [0.757, 1.27, 8.743], [10.086, 7.746, 5.33], [2.122, 8.178, 5.85], [6.885, 0.906, 11.264], [0.169, 6.399, 11.959], [7.41, 8.107, 5.418], [7.438, 3.297, 8.432], [5.247, 2.487, 9.828], [5.612, 6.641, 6.665], [4.574, 7.942, 9.44], [2.525, 6.681, 10.589], [5.364, 5.053, 6.625], [1.742, 4.354, 11.414], [3.196, 1.63, 12.893], [6.166, 9.104, 7.49], [8.04, 3.655, 6.955], [9.972, 3.019, 11.87], [5.287, 6.483, 11.252], [8.601, 8.155, 9.254], [9.86, 1.13, 7.939], [9.581, 3.123, 13.444], [4.31, 1.148, 11.842], [0.81, 2.595, 9.659], [2.357, 2.89, 5.432], [7.803, 9.472, 9.774], [10.316, 6.199, 13.533], [6.804, 4.389, 6.144], [0.957, 2.96, 11.216], [1.598, 4.3, 7.441], [3.933, 8.363, 12.127], [5.981, 8.136, 6.182], [7.059, 8.944, 12.315], [1.528, 5.65, 5.231], [5.4, 1.113, 10.651], [9.491, 1.085, 6.351], [6.059, 3.69, 9.162], [8.904, 10.156, 5.9], [3.611, 9.394, 7.678], [0.962, 7.053, 5.912], [3.656, 2.757, 13.936], [10.044, 8.298, 10.051], [0.268, 5.344, 9.555], [0.853, 0.03, 9.784], [6.629, 4.559, 10.38], [7.704, 9.993, 11.344], [3.987, 7.411, 10.847], [8.875, 8.168, 7.625], [4.966, 9.235, 8.568], [0.256, 5.11, 7.945], [7.762, 6.866, 9.867], [1.19, 5.783, 10.839], [3.306, 9.262, 6.078], [0.1, 9.592, 10.871], [5.105, 10.462, 9.576], [8.444, 2.309, 6.131], [2.612, 6.592, 22.707], [1.069, 9.235, 14.86], [2.608, 1.343, 22.71], [4.128, 2.825, 16.971], [6.11, 9.032, 22.766], [2.738, 2.602, 19.051], [4.357, 1.382, 20.756], [7.744, 5.372, 17.027], [9.61, 5.221, 21.236], [4.36, 2.635, 22.34], [0.861, 7.884, 22.337], [2.636, 4.095, 17.713], [7.859, 7.885, 22.337], [0.076, 2.17, 14.289], [2.341, 9.33, 16.733], [9.65, 0.639, 18.953], [7.859, 1.385, 20.755], [0.86, 2.634, 22.338], [1.073, 1.35, 18.595], [2.611, 9.032, 22.769], [5.683, 8.26, 15.579], [0.862, 4.106, 20.949], [0.856, 1.383, 20.754], [2.61, 3.784, 22.767], [9.609, 6.589, 22.708], [7.857, 6.634, 20.753], [2.378, 4.587, 15.691], [0.426, 0.209, 13.731], [6.108, 6.591, 22.708], [9.61, 3.78, 22.761], [1.779, 0.846, 16.714], [2.612, 10.471, 21.241], [9.689, 8.602, 15.87], [6.11, 1.342, 22.71], [6.11, 5.221, 21.237], [9.395, 5.44, 19.046], [2.626, 0.081, 19.072], [7.747, 6.73, 18.584], [4.349, 1.402, 18.58], [7.86, 9.358, 20.95], [6.11, 10.471, 21.24], [9.611, 9.029, 22.761], [6.111, 3.783, 22.764], [7.753, 1.338, 18.542], [4.358, 6.632, 20.751], [6.073, 7.92, 18.644], [4.4, 0.141, 16.868], [8.461, 2.719, 17.121], [4.398, 5.375, 17.153], [4.36, 4.105, 20.95], [4.36, 7.883, 22.338], [7.35, 0.34, 16.813], [6.145, 5.42, 19.067], [7.86, 2.635, 22.338], [6.026, 9.362, 17.212], [9.583, 4.417, 17.394], [4.36, 9.356, 20.951], [3.577, 8.231, 17.838], [6.024, 4.171, 17.203], [4.358, 6.704, 18.694], [9.612, 10.47, 21.238], [0.864, 9.357, 20.951], [2.61, 5.22, 21.237], [7.86, 4.107, 20.949], [0.687, 3.262, 17.817], [9.288, 10.337, 14.879], [6.071, 0.116, 19.063], [8.208, 8.187, 17.214], [0.298, 5.547, 16.292], [9.61, 1.338, 22.71], [0.859, 6.632, 20.753], [6.126, 2.624, 18.553], [2.682, 0.421, 13.896], [2.595, 8.819, 13.434], [6.009, 4.101, 15.237], [1.31, 6.028, 14.192], [2.703, 5.484, 19.101], [3.338, 8.255, 15.19], [7.329, 4.6, 13.928], [4.159, 4.615, 14.71], [0.591, 8.628, 17.262], [8.091, 2.724, 13.89], [1.332, 5.391, 15.409], [3.395, 1.538, 15.609], [7.328, 5.974, 12.511], [4.559, 7.625, 15.089], [8.317, 1.472, 15.458], [9.498, 7.32, 14.325], [5.896, 7.569, 12.971]]}, "structure_after_r2SCAN": {"cell_angstrom": [10.5, 10.5, 28.0], "elements": "O O O O Si O O Si O O O Si O O Si O O Si O O O O O O O O O O Si O Si O Si O O Si O Si O O O O Si O Si O O Si O O Si Si Si O O Si O O O O O Si Si O Si Si O Si Si Si O O O O O O O O O O Hf Hf Hf Hf Hf O Hf O O Hf Hf O O O O O O O O Hf O O O Hf Hf O Hf O O Hf Hf O Hf O O Hf O O O O O O Hf O O Hf Hf Hf O O Hf Hf Hf O Hf O O O O O O O O O O Mg O O O O Mg Mg O O B Mg O B Mg O Mg", "tags": "01000010101100001000110010110110011101110110101010101000111111100011011021212121222121112212122222112212122111122221211112211211211122221111122111111111111111111", "positions_angstrom": [[1.927, 1.31, 7.627], [9.37, 10.448, 11.595], [3.949, 4.829, 5.856], [0.362, 1.265, 5.506], [1.901, 1.433, 5.994], [4.692, 8.739, 5.372], [9.601, 4.755, 13.785], [2.369, 4.428, 5.986], [1.817, 1.818, 11.951], [0.579, 6.617, 7.429], [4.757, 6.419, 14.116], [6.896, 6.055, 10.951], [9.398, 4.539, 7.207], [5.057, 4.369, 8.056], [8.849, 8.543, 6.051], [2.846, 0.21, 5.479], [1.037, 9.394, 12.15], [0.757, 1.27, 8.743], [10.086, 7.746, 5.33], [2.122, 8.178, 5.85], [6.931, 0.973, 11.186], [0.172, 6.39, 11.876], [7.41, 8.107, 5.418], [7.438, 3.297, 8.432], [5.235, 2.524, 9.82], [5.612, 6.641, 6.665], [4.605, 7.945, 9.438], [2.575, 6.688, 10.583], [5.364, 5.053, 6.625], [1.817, 4.357, 11.365], [3.238, 1.59, 12.764], [6.166, 9.104, 7.49], [8.04, 3.655, 6.955], [10.025, 3.086, 11.793], [5.353, 6.537, 11.269], [8.606, 8.18, 9.244], [9.86, 1.13, 7.939], [9.662, 3.138, 13.37], [4.348, 1.064, 11.754], [0.82, 2.62, 9.609], [2.357, 2.89, 5.432], [7.806, 9.499, 9.739], [10.346, 6.217, 13.451], [6.804, 4.389, 6.144], [1.005, 2.981, 11.157], [1.598, 4.3, 7.441], [3.954, 8.41, 12.101], [5.981, 8.136, 6.182], [7.14, 9.048, 12.311], [1.528, 5.65, 5.231], [5.441, 1.131, 10.585], [9.491, 1.085, 6.351], [6.067, 3.712, 9.162], [8.904, 10.156, 5.9], [3.611, 9.394, 7.678], [0.962, 7.053, 5.912], [3.718, 2.724, 13.774], [10.046, 8.327, 10.035], [0.297, 5.342, 9.544], [0.9, 0.03, 9.764], [6.63, 4.588, 10.376], [7.752, 10.066, 11.291], [4.038, 7.428, 10.859], [8.875, 8.168, 7.625], [4.966, 9.235, 8.568], [0.256, 5.11, 7.945], [7.77, 6.886, 9.824], [1.243, 5.784, 10.805], [3.306, 9.262, 6.078], [0.112, 9.619, 10.845], [5.15, 10.495, 9.508], [8.444, 2.309, 6.131], [2.682, 6.466, 22.426], [1.164, 9.203, 14.788], [2.678, 1.217, 22.429], [4.185, 2.77, 16.757], [6.179, 8.906, 22.484], [2.768, 2.509, 18.8], [4.427, 1.257, 20.474], [7.815, 5.305, 16.719], [9.68, 5.095, 20.954], [4.43, 2.51, 22.059], [0.931, 7.759, 22.056], [2.662, 4.013, 17.465], [7.928, 7.759, 22.056], [0.198, 2.225, 14.191], [2.452, 9.29, 16.636], [9.692, 0.54, 18.653], [7.929, 1.259, 20.474], [0.93, 2.509, 22.057], [1.099, 1.274, 18.318], [2.68, 8.907, 22.488], [5.732, 8.228, 15.231], [0.931, 3.98, 20.668], [0.926, 1.258, 20.472], [2.68, 3.658, 22.486], [9.678, 6.463, 22.426], [7.927, 6.509, 20.472], [2.437, 4.526, 15.448], [0.549, 0.246, 13.719], [6.178, 6.466, 22.426], [9.68, 3.655, 22.48], [1.81, 0.795, 16.448], [2.682, 10.345, 20.96], [9.826, 8.608, 15.787], [6.179, 1.217, 22.429], [6.18, 5.096, 20.955], [9.46, 5.267, 18.766], [2.67, -0.04, 18.751], [7.85, 6.617, 18.32], [4.4, 1.332, 18.335], [7.929, 9.232, 20.668], [6.18, 10.346, 20.959], [9.68, 8.903, 22.48], [6.18, 3.657, 22.483], [7.784, 1.212, 18.27], [4.428, 6.507, 20.469], [6.197, 7.777, 18.399], [4.431, 0.104, 16.612], [8.436, 2.648, 16.893], [4.487, 5.295, 16.874], [4.429, 3.98, 20.669], [4.429, 7.758, 22.056], [7.307, 0.232, 16.559], [6.222, 5.297, 18.791], [7.93, 2.51, 22.057], [5.983, 9.233, 16.993], [9.636, 4.331, 17.086], [4.43, 9.23, 20.67], [3.905, 8.245, 17.594], [6.106, 4.051, 16.975], [4.473, 6.586, 18.424], [9.681, 10.345, 20.957], [0.934, 9.232, 20.67], [2.68, 5.095, 20.956], [7.929, 3.982, 20.667], [0.719, 3.158, 17.534], [9.412, 10.363, 14.83], [6.103, -0.012, 18.805], [8.331, 8.109, 17.043], [0.443, 5.545, 16.178], [9.68, 1.213, 22.429], [0.929, 6.506, 20.472], [6.165, 2.507, 18.331], [2.748, 0.388, 13.778], [2.575, 8.725, 13.372], [6.063, 3.965, 15.023], [1.367, 6.079, 14.051], [2.786, 5.411, 18.822], [3.352, 8.105, 15.096], [7.411, 4.604, 13.83], [4.23, 4.541, 14.535], [0.719, 8.592, 17.206], [8.171, 2.707, 13.75], [1.43, 5.396, 15.24], [3.46, 1.481, 15.415], [7.435, 6.021, 12.468], [4.571, 7.517, 14.892], [8.223, 1.391, 15.238], [9.546, 7.343, 14.243], [6.064, 7.638, 13.033]]}, "run_times": ["melt and quench of 2 cells with the learned potential PET-MAD, 64 runs (161 atoms): 2,740 to 5,607 s each on 4 vCPUs (AMD EPYC, Intel Xeon).", "r²SCAN relaxation, 128 runs (161 atoms): 110 to 922 s each on 16 vCPUs (AMD EPYC, Intel Xeon).", "HSE06 single point, 4 runs (161 atoms): 529 to 701 s each on 16 vCPUs (AMD EPYC, Intel Xeon)."]}